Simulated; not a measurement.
{"formula": "Mo11Cr5", "space_group": "Pm", "property": "plasma frequency and Fermi velocity", "method": {"name": "r²SCAN", "program": "The DFT code and BoltzTraP2 26.3.1", "known_error": "In our tests on 28 metals, its plasma frequencies missed the measured ones by 13% in the median and were mostly too high, most of all in the magnets Fe and FeSn, at 1.7 and 2.6 times the measured."}, "notes": ["The sums over the Fermi surface are at 300 K, without spin–orbit coupling. The plasma frequency is Drude's, unscreened. All electrons are taken to have one mean free path λ, which isn't calculated. Correlations that make electrons heavier are left out.", "These are the figures of the magnetic order that is given, and can change much with that order.", "The remaining notes are on the crystal's structure and ground state.", "r²SCAN puts the magnetic metals Cr, Fe and Co too low in energy beside many of their compounds, so one that has been made can seem unstable, most of all where that element is among its competing phases.", "A non-collinear magnetic order, of which none was calculated, may be lower.", "r²SCAN can give a metal moments that are too large, or that the real one lacks, and can choose the wrong order."], "caution": "Some of these results are doubtful; see the notes after them.", "structure": {"cell": {"a": 6.179, "b": 6.19, "c": 6.186, "beta": 90.02}, "sites": [["Mo", "1a", 0, 0, 0], ["Mo", "1a", 0, 0, 0.5012], ["Mo", "1a", 0.4986, 0, 1.0001], ["Mo", "1b", 0.4979, 0.5, 0.5011], ["Mo", "1b", 0.4965, 0.5, 1], ["Mo", "2c", 0.2474, 0.2508, 0.2514], ["Mo", "2c", 0.749, 0.2507, 0.2513], ["Mo", "2c", 0.7495, 0.2507, 0.7504], ["Cr", "1a", 0.4977, 0, 0.5022], ["Cr", "1b", 0.9982, 0.5, 1.0003], ["Cr", "1b", 0.9998, 0.5, 0.5038], ["Cr", "2c", 0.2472, 0.2519, 0.7501]], "relaxed_in": "r²SCAN", "starting_structure": "a calculated one from the Alexandria database"}, "values": {"plasma_frequency_eV": 3.7, "rms_fermi_velocity_1e5_m_per_s": 4.65, "resistivity_times_mean_free_path_1e-16_ohm_m2": 18.2, "lowest_plasma_frequency_eV": 3.68, "highest_plasma_frequency_eV": 3.72, "resistivity_times_mean_free_path_along_best_axis_1e-16_ohm_m2": 18.0, "resistivity_times_mean_free_path_along_worst_axis_1e-16_ohm_m2": 18.4, "spin_polarisation_of_current_percent": 12}, "ground_state": {"method": "r²SCAN", "program": "dft", "energy_above_hull_meV_per_atom": 119, "magnetic_order": "ferrimagnetic"}, "notes_on_the_results": {"notes": ["The plasma frequency is 3.72 eV along b, 3.71 at 11° from the normal to the bc plane and 3.68 at 11° from c, with a root mean square of 3.70.", "The resistivity times λ is 18.0 × 10⁻¹⁶ Ω m² at 12° from [101], 18.3 along b and 18.4 at 12° from [10−1], with a harmonic mean of 18.2.", "The mean plasma frequency is 2.77 eV for the majority spin and 2.46 eV for the minority spin, which add in squares. In these sums the two spins have 0.18 and 0.18 states per eV and atom, with root-mean-square velocities of 4.92 and 4.36 × 10⁵ m/s. With one relaxation time, the current's spin polarisation is 12%, in favour of the majority spin.", "These figures aren't quite converged: between the two densest k-meshes that were used, the lowest, the middle and the highest plasma frequency differ by 0.14, 0.15 and 0.19 eV, and their root mean square by 4%.", "A check of the slopes at some points suggests that the interpolation makes the plasma frequency about 6% too low."]}, "run_times": {"this_property": ["r²SCAN single point with band energies, 62 runs (16 atoms, 360 k-points, spin-polarised): from 1.7 min (bands at 361 k-points) to 7.5 min (bands at 399 k-points) on 16 vCPUs, summing to 3.7 h.", "BoltzTraP2, band interpolation and Boltzmann transport, 4 runs (16 atoms): from 5 s (21 bands, 257 irreducible k-points) to 16 s (22 bands, 1,808 irreducible k-points) on 4 vCPUs (AMD EPYC), summing to 32 s.", "BoltzTraP2, band interpolation and Boltzmann transport, 2 runs (16 atoms, 22 bands): 72 s (5,198 irreducible k-points) and 8.4 min (13,982 irreducible k-points) on 32 vCPUs (AMD EPYC).", "Together these used 64 vCPU-hours."]}}